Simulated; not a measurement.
{"formula": "Ti2Ni", "space_group": "I4/mcm", "property": "altermagnetism and spin splitting", "method": {"name": "r²SCAN", "program": "The DFT code and BoltzTraP2 26.3.1", "known_error": "Its classing of a given order agreed with a second analysis for all 137 antiferromagnets in our tests, and r²SCAN overstated the largest splitting by 40% in the one metal that we set against photoemission (Yang et al., arXiv:2405.12575)."}, "notes": ["The remaining notes are on the crystal's structure and ground state.", "r²SCAN can give a metal moments that are too large, or that the real one lacks, and can choose the wrong order."], "structure": {"cell": {"a": 6.018, "c": 4.951}, "sites": [["Ti", "8h", 0.1621, 0.6621, 0], ["Ni", "4a", 0, 0, 0.25]], "relaxed_in": "r²SCAN", "starting_structure": "a calculated one from the Alexandria database"}, "values": {"is_altermagnet": true, "largest_spin_moment_within_a_sphere_μB": 0.62, "wave_type": "d", "mean_splitting_in_the_top_1_eV_of_filled_states_eV": 0.066, "mean_splitting_in_the_bottom_1_eV_of_empty_states_eV": 0.078, "largest_splitting_in_those_filled_states_eV": 0.424, "largest_spin_polarisation_of_a_current_percent": 20, "is_clearly_below_other_sorts_of_order": null, "best_other_order_less_best_altermagnet_meV_per_magnetic_atom": 18}, "ground_state": {"method": "r²SCAN", "program": "dft", "energy_above_hull_meV_per_atom": 10, "magnetic_order": "antiferromagnetic"}, "notes_on_the_results": {"notes": ["In the calculated order, spins are parallel out to 2.89 Å, and opposed in all of the Ti–Ti pairs at 3.15 Å and in all at 3.19 Å. The real crystal's pattern can be another.", "It is an altermagnet, of d-wave type. No translation or inversion takes one spin's atoms to the other's, but a fourfold rotation does. So the two spins' bands are split, with a sign that changes across two surfaces through Γ. Of the orders that were searched, the best that isn't an altermagnet lies 18 meV per Ti higher. That compares the best order of each sort on the structure and k-points of the search's rougher runs, and so leaves out what each gains by relaxing. An order that alternates from cell to cell is no altermagnet. For each of the 3 distinct ways to double the cell, the one that is most like this order was also run, with no atom moved from this order's own relaxed structure. The lowest of those, which ended ferromagnetic, though it was started to alternate across the (100) planes, lies 25 meV per Ti higher. Of the others, 1 couldn't be compared, since it turned into an altermagnet as the electrons converged.", "The splittings leave out spin–orbit coupling, and are between each band and the same band of the other spin at its k-point. A mean splitting is over a mesh of 1,009 k-points that is skewed to keep off the planes where symmetry allows no splitting. The largest splitting found in the top 1 eV of the filled states is 0.42 eV, between −0.37 and +0.06 eV from the Fermi level, at a point near k = (0.15, 0.15, 0). Bands are paired in order of energy, which understates a splitting where they cross. By BoltzTraP2, at 300 K and with one relaxation time for both spins, a current is polarised by up to 20%, one way along [1 1 0] and the other way along [1 −1 0]. Here k is in the reciprocal axes of the conventional cell.", "The remaining notes are on the crystal's structure and ground state.", "The crystal lies 10 meV per atom above another structure of this formula, a measured one (COD 1527848) in space group Fd-3m."]}, "run_times": {"this_property": ["r²SCAN single point with band energies (6 atoms, 10×10×10 k-mesh, bands at 504 k-points, spin-polarised): 23 s on 16 vCPUs (Intel Xeon).", "BoltzTraP2, band interpolation and Boltzmann transport for one spin (6 atoms, 8 bands, 343 irreducible k-points): 3 s on 16 vCPUs (AMD EPYC).", "r²SCAN single point (6 atoms, 8×8×8 k-mesh, spin-polarised): 39 s on 4 vCPUs (Intel Xeon).", "r²SCAN single point, 5 runs (12 atoms, 256 k-points, spin-polarised): 35 s to 1.9 min each on 16 vCPUs (Intel Xeon), summing to 6.9 min.", "Together these used 2.0 vCPU-hours."]}}